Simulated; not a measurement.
{"material": "amorphous Y₀.₇Nd₀.₃O₁.₅ on monolayer WSe₂", "family": "amorphous insulators on monolayer channels", "design": {"channel": "WSe2", "host": "Y", "guest": "Nd", "share": 0.3, "nitrogen": 0}, "what": "one periodic stack of partly crystallised Y₀.₇Nd₀.₃O₁.₅ and monolayer WSe₂, with two interfaces", "formula": "Nd14W12Y32H8O73Se24", "method": "A stack is periodic, with one perfect trigonal prismatic sheet of 12 formula units between the two faces of a film of the insulator. The film was melted and quenched alone by the learned potential PET-MAD, with every mass set to 25 u, and four hydrogens on each face, which extra anions balance (two H₂O in an oxide). Restraints kept it within 21 Å, the anions apart, and each hydrogen on an anion near its face. That potential, with D3's dispersion, laid the sheet on the film and set the stack's height. Then r²SCAN+rVV10 relaxed its atoms for up to about eight steps at Γ, and r²SCAN at one other k-point lined up the sheet and the film's middle by the potentials at their atoms. The insulator's edges are medians over 6 cells of the glass alone, which PET-MAD quenched and r²SCAN relaxed. They are from PBE0 with 1/ε∞ of exact exchange, in one snapshot of PET-MAD's zero-point and 300 K vibrations. The sheet is cut from the 2H crystal, as r²SCAN+rVV10 relaxes that. Its edges are the free sheet's in HSE06, each moved as spin–orbit coupling moves r²SCAN's. The code is our DFT code, but for the crystal, the spin–orbit shifts and the glass's ε∞, which are VASP's.", "check_against_measurements": {"summary": "This method failed its check, against 20 barriers for holes by photoemission on MoS₂ and WS₂ of one or more layers. A change of insulator was 1.31 eV off (root mean square), where 0.5 was allowed and predicting no change gives 1.28. The values were 1.0 eV off, and the worst, one each of TiO₂ and ZnO, 2.5 eV. Three changes of channel on silica were 0.95 eV off, against 0.57. Six conduction edges by internal photoemission were from 0.4 eV too low to 1.4 eV too high. These figures are from before hydrogen was tethered to the anions in the melt. The channel's gap, which the barrier for electrons subtracts, is unchecked, as are the density, the permittivity and the bonds.", "properties": {}}, "known_limit": "Where our DFT code holds a lanthanide's 4f shell in the core, it uses pslibrary's PAW files with an added f projector. That projector was set by agreement with VASP, so a repeat in VASP isn't wholly independent.", "caveats": ["The barriers rest on the dipoles of the film's faces, which the potential and the assumed amount of hydrogen set, and the standard errors leave that out. The potential feels no long-range field, and nothing keeps a film unpolarised. So a stack's barriers are for the film's middle, between faces whose own can differ by 2 eV. An insulator that is grown on a sheet may meet it quite differently, and its screening of the sheet's gap isn't included.", "A stack has a gap if r²SCAN gives it over 0.3 eV at its one k-point. The others are averaged in, and the mean is unsound if they are the majority.", "The learned potential treated Nd as La. DFT has Nd with its 4f shell in the core, so the edges leave out any 4f levels.", "By our own rule, a cell is partly crystallised if its cations' strongest Bragg peak is over half a perfect crystal's. Glassy ones have 0.15 to 0.4 of it, and some lie between.", "The hybrid's gaps of these glasses can miss those of real films by about 2 eV either way. Silica's is 9.9 eV against a measured 8.9 (Afanas'ev and Stesmans, 2000).", "The quick quench leaves defects in some films, such as molecules of water, or silicon with under four anions."], "this_stack": {"electron_barrier_ev": 3.016, "hole_barrier_ev": 0.539, "r2scan_gap_at_one_k_point_ev": 1.401}, "mean_of_all_stacks": {"electron_barrier_ev": 2.738, "hole_barrier_ev": 0.817, "percent_with_a_gap": 100.0}, "partly_crystallised": true, "strongest_bragg_peak_of_the_cations": 0.541, "closest_pair_across_without_hydrogen": {"atoms": "Se–O", "angstrom": 3.07}, "hydrogens_on_no_anion": 0, "oxygens_with_two_or_more_hydrogens": 0, "quench_ps": 14.1, "structure_from_learned_potential": {"lattice_angstrom": [[11.424, 0.0, 0.0], [-5.712, 9.894, 0.0], [0.0, 0.0, 25.465]], "sites_fractional": [["W", 0.1644, 0.6588, 0.0543], ["Se", 0.8271, 0.3238, 0.9894], ["Se", 0.8282, 0.324, 0.1186], ["W", 0.3287, 0.9909, 0.0552], ["Se", 0.997, 0.6576, 0.9902], ["Se", 0.9977, 0.6588, 0.1202], ["W", 0.1641, 0.1584, 0.0546], ["Se", 0.8299, 0.8259, 0.9898], ["Se", 0.8312, 0.8269, 0.1195], ["W", 0.3306, 0.492, 0.054], ["Se", 0.9965, 0.1588, 0.99], ["Se", 0.9974, 0.1595, 0.1195], ["W", 0.4961, 0.8248, 0.0547], ["Se", 0.1635, 0.4921, 0.9885], ["Se", 0.1635, 0.4909, 0.1186], ["W", 0.4961, 0.3244, 0.055], ["Se", 0.1634, 0.9912, 0.9891], ["Se", 0.163, 0.9922, 0.1205], ["W", 0.6628, 0.6599, 0.0553], ["Se", 0.3303, 0.3246, 0.9891], ["Se", 0.3301, 0.3257, 0.1197], ["W", 0.8291, 0.9926, 0.0547], ["Se", 0.4972, 0.6592, 0.9892], ["Se", 0.4955, 0.6583, 0.1204], ["W", 0.6607, 0.1566, 0.0549], ["Se", 0.3304, 0.826, 0.9892], ["Se", 0.3297, 0.8244, 0.1202], ["W", 0.8303, 0.4927, 0.0553], ["Se", 0.4945, 0.1559, 0.9901], ["Se", 0.4952, 0.1579, 0.1206], ["W", 0.9978, 0.8259, 0.0549], ["Se", 0.664, 0.494, 0.9912], ["Se", 0.6634, 0.4923, 0.1207], ["W", 0.9963, 0.3256, 0.054], ["Se", 0.6624, 0.9915, 0.9893], ["Se", 0.6625, 0.9913, 0.1197], ["Nd", 0.9149, 0.0236, 0.2559], ["Y", 0.0847, 0.9653, 0.6974], ["O", 0.4063, 0.3562, 0.7804], ["O", 0.537, 0.8796, 0.243], ["O", 0.9828, 0.5562, 0.6205], ["O", 0.4743, 0.5481, 0.6951], ["Nd", 0.1126, 0.6635, 0.6924], ["Nd", 0.3589, 0.4673, 0.5291], ["O", 0.2604, 0.7778, 0.8492], ["O", 0.5075, 0.2068, 0.718], ["Y", 0.8026, 0.6485, 0.3142], ["O", 0.7567, 0.6126, 0.561], ["O", 0.2397, 0.1497, 0.5018], ["Y", 0.4011, 0.3139, 0.6907], ["O", 0.0393, 0.0819, 0.4184], ["O", 0.2022, 0.4194, 0.4498], ["Y", 0.4587, 0.861, 0.8143], ["O", 0.1735, 0.4961, 0.6692], ["O", 0.6708, 0.4556, 0.6653], ["Y", 0.0773, 0.9343, 0.4811], ["O", 0.7287, 0.8792, 0.6354], ["Y", 0.3819, 0.9249, 0.3994], ["O", 0.7136, 0.2755, 0.3003], ["O", 0.1094, 0.7554, 0.5131], ["Y", 0.4799, 0.7029, 0.4113], ["O", 0.2574, 0.5985, 0.5537], ["Y", 0.5233, 0.5871, 0.7814], ["Y", 0.6783, 0.6589, 0.6489], ["O", 0.5681, 0.3606, 0.4901], ["O", 0.6204, 0.0579, 0.6746], ["O", 0.9442, 0.8638, 0.3357], ["O", 0.856, 0.8089, 0.4653], ["O", 0.4095, 0.3366, 0.5983], ["O", 0.5932, 0.0846, 0.8113], ["Y", 0.7774, 0.4995, 0.8757], ["Y", 0.1709, 0.1959, 0.8026], ["O", 0.0388, 0.939, 0.5689], ["Y", 0.0157, 0.2295, 0.4817], ["Y", 0.6383, 0.0479, 0.3038], ["O", 0.4326, 0.8175, 0.7294], ["Y", 0.4003, 0.1841, 0.4498], ["Nd", 0.5257, 0.6748, 0.2874], ["Nd", 0.1538, 0.6377, 0.3217], ["O", 0.5243, 0.6365, 0.5872], ["O", 0.9357, 0.5702, 0.2909], ["O", 0.714, 0.616, 0.8259], ["O", 0.2217, 0.969, 0.4182], ["Nd", 0.9076, 0.3729, 0.2429], ["O", 0.7829, 0.9976, 0.3244], ["O", 0.4801, 0.8458, 0.3464], ["Y", 0.1489, 0.0245, 0.3496], ["O", 0.8563, 0.2148, 0.4214], ["O", 0.9535, 0.7521, 0.6708], ["O", 0.8641, 0.1196, 0.7585], ["O", 0.2131, 0.8937, 0.7322], ["O", 0.5566, 0.915, 0.5526], ["O", 0.0298, 0.5678, 0.399], ["O", 0.7249, 0.4699, 0.378], ["O", 0.543, 0.1348, 0.3847], ["O", 0.9604, 0.7544, 0.8757], ["O", 0.0003, 0.0927, 0.865], ["Y", 0.4965, 0.2204, 0.8079], ["Y", 0.8242, 0.2614, 0.8073], ["O", 0.7653, 0.7665, 0.2464], ["Nd", 0.813, 0.5733, 0.7472], ["O", 0.0159, 0.9474, 0.7799], ["O", 0.7215, 0.7239, 0.7323], ["O", 0.095, 0.363, 0.7968], ["O", 0.0231, 0.3859, 0.3205], ["O", 0.3327, 0.7467, 0.4512], ["O", 0.4329, 0.0213, 0.484], ["O", 0.1141, 0.1561, 0.2967], ["Y", 0.0438, 0.4166, 0.5909], ["O", 0.354, 0.2485, 0.3712], ["Y", 0.1245, 0.5733, 0.4729], ["O", 0.887, 0.3829, 0.732], ["O", 0.6733, 0.2365, 0.5893], ["Y", 0.6153, 0.3854, 0.5751], ["Y", 0.4001, 0.9923, 0.6838], ["Y", 0.0322, 0.2996, 0.7131], ["O", 0.2753, 0.0848, 0.6528], ["Nd", 0.6917, 0.8165, 0.5302], ["Nd", 0.8356, 0.8633, 0.8354], ["Y", 0.9717, 0.7193, 0.5823], ["O", 0.5874, 0.5006, 0.2872], ["O", 0.5445, 0.6152, 0.4746], ["Y", 0.7334, 0.0692, 0.6017], ["Nd", 0.7178, 0.5747, 0.4551], ["O", 0.1613, 0.1978, 0.7147], ["Y", 0.2014, 0.1488, 0.5834], ["O", 0.0326, 0.6457, 0.7812], ["O", 0.1621, 0.5568, 0.2375], ["O", 0.2957, 0.8199, 0.6265], ["Y", 0.8607, 0.3729, 0.3728], ["O", 0.6475, 0.8993, 0.445], ["Y", 0.7184, 0.2824, 0.6762], ["Y", 0.3415, 0.8373, 0.5366], ["O", 0.9022, 0.2429, 0.6419], ["Nd", 0.1877, 0.3353, 0.3594], ["Y", 0.1252, 0.5511, 0.8334], ["Nd", 0.6691, 0.1036, 0.4769], ["Nd", 0.6929, 0.9316, 0.7236], ["Nd", 0.3877, 0.6687, 0.6439], ["O", 0.9267, 0.4312, 0.8685], ["O", 0.1363, 0.293, 0.5607], ["Y", 0.5553, 0.3243, 0.3311], ["O", 0.2801, 0.089, 0.8278], ["O", 0.3627, 0.6031, 0.8334], ["O", 0.6238, 0.8185, 0.8126], ["O", 0.3391, 0.5616, 0.3429], ["O", 0.9688, 0.3912, 0.5104], ["Y", 0.1498, 0.8696, 0.8163], ["Y", 0.8247, 0.9226, 0.3955], ["O", 0.566, 0.3306, 0.8877], ["O", 0.716, 0.3829, 0.8035], ["O", 0.6586, 0.7064, 0.3657], ["O", 0.2575, 0.9075, 0.3173], ["O", 0.8322, 0.0726, 0.5254], ["O", 0.8167, 0.1465, 0.2367], ["H", 0.568, 0.9065, 0.2075], ["H", 0.1991, 0.6142, 0.2072], ["H", 0.7486, 0.7202, 0.2132], ["H", 0.3033, 0.9224, 0.2841], ["H", 0.0, 0.7824, 0.9101], ["H", 0.0062, 0.1328, 0.8989], ["H", 0.5014, 0.3085, 0.9154], ["H", 0.395, 0.6148, 0.8691]]}, "structure_after_r2scan": {"lattice_angstrom": [[11.424, 0.0, 0.0], [-5.712, 9.894, 0.0], [0.0, 0.0, 25.465]], "sites_fractional": [["W", 0.2271, 0.6784, 0.056], ["Se", 0.8937, 0.3447, 0.9917], ["Se", 0.8946, 0.3464, 0.1219], ["W", 0.3938, 0.012, 0.0568], ["Se", 0.0606, 0.679, 0.9904], ["Se", 0.0616, 0.6802, 0.122], ["W", 0.2263, 0.178, 0.0573], ["Se", 0.8933, 0.8476, 0.9918], ["Se", 0.8955, 0.847, 0.1225], ["W", 0.3945, 0.5127, 0.0564], ["Se", 0.0606, 0.1794, 0.9917], ["Se", 0.0606, 0.1794, 0.1233], ["W", 0.5601, 0.8452, 0.0566], ["Se", 0.2272, 0.5117, 0.9904], ["Se", 0.2295, 0.5131, 0.1219], ["W", 0.5604, 0.3441, 0.0572], ["Se", 0.2276, 0.0129, 0.9908], ["Se", 0.2271, 0.0116, 0.1226], ["W", 0.7275, 0.6802, 0.0573], ["Se", 0.3926, 0.3443, 0.9921], ["Se", 0.394, 0.3457, 0.1226], ["W", 0.8935, 0.0136, 0.0573], ["Se", 0.5614, 0.6794, 0.9909], ["Se", 0.5599, 0.679, 0.1226], ["W", 0.7261, 0.178, 0.0575], ["Se", 0.3941, 0.846, 0.9906], ["Se", 0.3925, 0.8443, 0.1221], ["W", 0.8953, 0.5136, 0.0568], ["Se", 0.5608, 0.178, 0.9914], ["Se", 0.5596, 0.1779, 0.1233], ["W", 0.0611, 0.8461, 0.0564], ["Se", 0.7272, 0.5128, 0.9923], ["Se", 0.7276, 0.5123, 0.1226], ["W", 0.062, 0.3462, 0.0571], ["Se", 0.7271, 0.013, 0.9912], ["Se", 0.7255, 0.011, 0.1228], ["Nd", 0.8901, 0.0033, 0.2645], ["Y", 0.0696, 0.9593, 0.6912], ["O", 0.3898, 0.351, 0.778], ["O", 0.5153, 0.8769, 0.2463], ["O", 0.9555, 0.5468, 0.6174], ["O", 0.458, 0.5478, 0.6945], ["Nd", 0.0901, 0.6603, 0.6883], ["Nd", 0.3391, 0.4636, 0.5314], ["O", 0.2392, 0.7672, 0.8451], ["O", 0.4932, 0.2018, 0.7178], ["Y", 0.7981, 0.6412, 0.3168], ["O", 0.7325, 0.6134, 0.5613], ["O", 0.2211, 0.1462, 0.5034], ["Y", 0.3884, 0.3099, 0.6895], ["O", 0.0213, 0.0768, 0.4192], ["O", 0.1934, 0.4192, 0.448], ["Y", 0.4408, 0.8565, 0.8111], ["O", 0.1516, 0.4941, 0.6691], ["O", 0.6497, 0.4508, 0.6654], ["Y", 0.0591, 0.9317, 0.4845], ["O", 0.7106, 0.8759, 0.6321], ["Y", 0.3511, 0.9107, 0.4017], ["O", 0.7043, 0.273, 0.306], ["O", 0.0919, 0.7527, 0.5133], ["Y", 0.4488, 0.6863, 0.4144], ["O", 0.2365, 0.5917, 0.5551], ["Y", 0.5047, 0.5833, 0.7789], ["Y", 0.6561, 0.6546, 0.6471], ["O", 0.544, 0.3629, 0.4891], ["O", 0.6045, 0.0545, 0.6718], ["O", 0.924, 0.8623, 0.3365], ["O", 0.8369, 0.8059, 0.4695], ["O", 0.3935, 0.3389, 0.5971], ["O", 0.5729, 0.0796, 0.811], ["Y", 0.7667, 0.4994, 0.8691], ["Y", 0.1466, 0.1816, 0.7983], ["O", 0.0295, 0.9368, 0.5748], ["Y", 0.9982, 0.2257, 0.4799], ["Y", 0.6179, 0.042, 0.3106], ["O", 0.4215, 0.8133, 0.7262], ["Y", 0.3808, 0.1794, 0.451], ["Nd", 0.5391, 0.6999, 0.2968], ["Nd", 0.1565, 0.6256, 0.318], ["O", 0.5012, 0.6346, 0.588], ["O", 0.9225, 0.556, 0.2947], ["O", 0.6966, 0.6094, 0.8199], ["O", 0.2014, 0.9677, 0.4214], ["Nd", 0.8931, 0.3593, 0.2502], ["O", 0.7259, 0.9388, 0.3245], ["O", 0.4441, 0.8256, 0.3482], ["Y", 0.1304, 0.0181, 0.3516], ["O", 0.833, 0.2016, 0.4177], ["O", 0.9349, 0.7414, 0.6699], ["O", 0.8406, 0.11, 0.7549], ["O", 0.1961, 0.8857, 0.7288], ["O", 0.5405, 0.9161, 0.5509], ["O", 0.0434, 0.5751, 0.3958], ["O", 0.7193, 0.4693, 0.3819], ["O", 0.5159, 0.1147, 0.3817], ["O", 0.9374, 0.7508, 0.8724], ["O", 0.9736, 0.0685, 0.8621], ["Y", 0.4795, 0.2181, 0.8063], ["Y", 0.803, 0.2516, 0.8039], ["O", 0.7541, 0.761, 0.2457], ["Nd", 0.7922, 0.5658, 0.7424], ["O", 0.0078, 0.9492, 0.7735], ["O", 0.7119, 0.73, 0.7306], ["O", 0.0724, 0.3471, 0.7949], ["O", 0.0179, 0.3792, 0.322], ["O", 0.3191, 0.7447, 0.4563], ["O", 0.4157, 0.0192, 0.4839], ["O", 0.0931, 0.1475, 0.2992], ["Y", 0.0253, 0.414, 0.5889], ["O", 0.3404, 0.2453, 0.3713], ["Y", 0.1126, 0.5741, 0.4738], ["O", 0.8708, 0.3792, 0.7299], ["O", 0.6564, 0.2358, 0.5873], ["Y", 0.5983, 0.3843, 0.5722], ["Y", 0.3852, 0.9885, 0.6825], ["Y", 0.0135, 0.2935, 0.7102], ["O", 0.2681, 0.0853, 0.6511], ["Nd", 0.6658, 0.8085, 0.5312], ["Nd", 0.8171, 0.8518, 0.8224], ["Y", 0.9486, 0.7123, 0.5809], ["O", 0.5882, 0.5033, 0.29], ["O", 0.5175, 0.6127, 0.4789], ["Y", 0.7183, 0.0687, 0.5988], ["Nd", 0.686, 0.5769, 0.4528], ["O", 0.1438, 0.1931, 0.7095], ["Y", 0.186, 0.1511, 0.5845], ["O", 0.0083, 0.6396, 0.7772], ["O", 0.1254, 0.5385, 0.2299], ["O", 0.2749, 0.8106, 0.6274], ["Y", 0.8612, 0.3818, 0.3756], ["O", 0.6215, 0.8876, 0.4438], ["Y", 0.7025, 0.2786, 0.6736], ["Y", 0.3254, 0.8365, 0.5383], ["O", 0.8845, 0.2412, 0.6397], ["Nd", 0.1837, 0.3333, 0.3601], ["Y", 0.1034, 0.5417, 0.8258], ["Nd", 0.6464, 0.0853, 0.4735], ["Nd", 0.6705, 0.9241, 0.7189], ["Nd", 0.364, 0.6607, 0.6448], ["O", 0.9113, 0.4252, 0.8661], ["O", 0.1159, 0.2893, 0.5591], ["Y", 0.548, 0.325, 0.3339], ["O", 0.2628, 0.0828, 0.8258], ["O", 0.3396, 0.5935, 0.8289], ["O", 0.6042, 0.8137, 0.8096], ["O", 0.3292, 0.5545, 0.3391], ["O", 0.9529, 0.3881, 0.5067], ["Y", 0.132, 0.8631, 0.812], ["Y", 0.8054, 0.915, 0.4001], ["O", 0.5587, 0.3324, 0.888], ["O", 0.6998, 0.377, 0.7999], ["O", 0.6427, 0.6891, 0.3764], ["O", 0.2216, 0.8794, 0.3204], ["O", 0.8142, 0.0655, 0.5223], ["O", 0.7948, 0.1286, 0.2447], ["H", 0.5672, 0.914, 0.2146], ["H", 0.1546, 0.6086, 0.2039], ["H", 0.7228, 0.6953, 0.2178], ["H", 0.2846, 0.907, 0.2915], ["H", 0.9771, 0.7914, 0.9057], ["H", 0.9689, 0.1202, 0.8909], ["H", 0.4892, 0.3224, 0.9118], ["H", 0.3683, 0.6082, 0.8651]]}, "definitions": "The barrier for holes is the channel's valence edge less the insulator's, and that for electrons is the insulator's conduction edge less the channel's. By our own rule, the glass's valence edge passes over one filled level for every 20 anions, which in oxides usually puts it 0.2 to 0.7 eV under the highest, and with nitrogen can put it further. Its conduction edge passes over up to as many empty levels that are spread over fewer than ten atoms.", "run_times": ["r²SCAN and HSE06 on the channel in our DFT code, 2 runs (3 to 12 atoms): 24 to 45 s each on 16 vCPUs (AMD EPYC, Intel Xeon).", "melt, quench and vibrations of the glass with PET-MAD, 6 runs (100 atoms): 1,949 to 3,194 s each on 4 vCPUs (AMD EPYC).", "r²SCAN relaxation of the glass in our DFT code, 6 runs (100 atoms): 125 to 705 s each on 16 vCPUs (AMD EPYC).", "levels of the glass in our DFT code, once with HSE06 and twice with dielectric-dependent PBE0, 6 runs (100 atoms): 237 to 841 s each on 16 vCPUs (AMD EPYC, Intel Xeon).", "melt and quench of the film with PET-MAD, 16 runs (127 atoms): 1,577 to 3,429 s each on 4 vCPUs (AMD EPYC).", "relaxation of the sheet on the film with PET-MAD and D3, 16 runs (163 atoms): 368 to 1,013 s each on 4 vCPUs (AMD EPYC).", "r²SCAN+rVV10 relaxation of the stack in our DFT code, 16 runs (163 atoms): 98 to 196 s each on 16 vCPUs (AMD EPYC, Intel Xeon)."]}